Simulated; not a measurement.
{"title": "A matched pair for the selective deposition of Mo: Mo(CO)₆, with no inhibitor, on Mo(110) and on hydroxylated cristobalite", "precursor": "Mo(CO)₆ [hexacarbonylmolybdenum]", "co-reactant": "H₂ [hydrogen]", "series": ["Selective deposition: each precursor, with no inhibitor, on two surfaces. The first is bare Mo(110), and the second is α-cristobalite SiO₂(101) with 4.9 single silanols per nm²", "Selective deposition: Mo(CO)₆ [hexacarbonylmolybdenum], with no inhibitor, on two surfaces. The first is bare Mo(110), and the second is each member in turn"], "method": "Plane-wave PAW DFT, on periodic slabs. Learned potentials quenched any glass and proposed the poses and paths, and r²SCAN+rVV10 refined the lowest, so it gives the structures, bond lengths and charges. The other functionals' energies are single points on those structures, with hybrids only where the slab has a gap. A lower pose or path may exist, and only a few sorts of first reaction were searched.", "known_errors": "Such calculations failed our test of whether they predict a measured selectivity. A kinetic rule, which we fixed beforehand, turned their energies into a call of growth on one surface, on the other, or with no selectivity. It was right for 22 of 50 published cases (44%), where always saying “no selectivity” is right for 25. Of the 25 selective cases it got 6 and had 3 backwards, and it called 9 of the other 25 selective. Where all the functionals agreed it was right for 19 of 38. On 24 further cases it got 11, as does that same guess. This tests the slabs, the energies and that rule together, and says nothing of any one energy's accuracy. The simpler comparisons of rates that are given here weren't tested themselves, and neither they nor the methods' agreement should be read as a forecast of whether or where a film grows. Each surface is one small, ideal patch, which is taken to stay as it is. A rate is that of the most reactive site that was found, however scarce, so a face with few such sites can seem as reactive as one with many. Steps, grain boundaries, dirt, later reactions, the precursor's decomposition in the gas and the growth of nuclei are left out, so a ratio of first steps' rates isn't a film's selectivity. This method's transition states missed our check against measurements: r²SCAN+rVV10 put 18 of 19, mostly of small molecules on silicon and metals, lower against the gas than experiments do, and was off by 0.38 eV on average (76% of their mean size, or 3.7 decades in a rate at 250 °C), and rev-vdW-DF2 by 0.30 eV (59%). A second check judged r²SCAN+rVV10's mean errors by pass marks that we fixed beforehand. Its measurements are mostly of small molecules, and its desorptions mostly of weakly bound ones, near 200 K. The 55 free-energy barriers to desorption from metals were 22% off, mostly too high, which passes, but is no better than guessing one value for all (rev-vdW-DF2 was 30% off, mostly too low, and misses). Without Au and Ag r²SCAN+rVV10's error is 32%, which would miss. The 31 on bare oxides and graphite were 18% off, which passes (rev-vdW-DF2 was 29% off, and misses). The 20 prefactors of desorption were 1.5 decades off, mostly too high, which only just passes, but is no better than guessing one value for all. The 16 free-energy barriers to a first reaction on metals were 26% off, mostly too low, which misses (rev-vdW-DF2 was 26% off, mostly too low, and misses). The 14 free-energy barriers to a layer's decomposition on metals were 51% off, mostly too high, which misses, and is no better than guessing one value for all (rev-vdW-DF2 was 50% off, and misses). The worst was four times too high, in a perfect layer that left its fragments no free site, and 3 more layers gave no value. The 10 chances that a precursor reacts at a collision were 4.2 decades off, too high in 8, which misses, and is no better than guessing one value for all (rev-vdW-DF2 was 4.0 decades off, too high in 8, and misses). About half of those references are our estimates from the dose that saturates a face, whereas the calculation is for its best site. The 12 chances that H₂ or CH₄ reacts at a collision with a metal were 1.6 decades off, too high in 12, which passes (rev-vdW-DF2 was 1.0 decades off, too high in 10, and passes). The 43 full layers' densities were 27% off, which misses. On metals the outcome was right for 42 of 43 molecules that react on heating, and 18 of 27 that leave whole, which misses. Another 5 of its slowest cases hadn't ended. No rate was checked for a precursor of Mo, Ru or Hf, on a native oxide, or for any precursor on a layer.", "definitions": "Energies are electronic ones, in eV, with no zero-point term. A binding energy, a top and a reaction energy count from the surface and the molecule apart, and are negative where they lie lower. A reaction's top is its highest saddle, or what stands in for one, and its products may lie higher still. Its barrier is that top above the whole molecule's bound state, as it's given. No barrier was searched between that state and the gas or a path's start, so the desorption barrier is taken as the binding's size. A reaction's values are those of the site where its path was followed, and its product may lie lower at another. A table of the fastest reaction's rates takes each method's own fastest at each temperature. A star marks what is bound to the surface, and ·H a molecule or ligand that has taken up a hydrogen.", "rates": {"about": "Rates are by transition-state theory, from each named method's energies on r²SCAN+rVV10's structures, with a value for each temperature. The spread is the range of the methods' logarithms. rev-vdW-DF2 and optB88-vdW are close kin, so their agreement shows little. Gases are ideal, with their translation, rigid rotation, symmetry number and spin. Calculated vibrations are r²SCAN+rVV10's harmonic ones, of the whole molecule and of the surface's light atoms that it engages. A small imaginary one counts as real, and any under 50 cm⁻¹ is raised to that. Every site is taken to cover 0.2 nm², to match the calculated one, to ignore its neighbours and to trap each molecule that strikes it while it's empty. Desorption follows from that by detailed balance. “At once” marks a constant over kT/h, about 10¹³ s⁻¹, where this theory fails and no spread is given. A reaction's rate is how fast an unreacted site is converted for good, if that were its only reaction. A product can fall back until its by-product leaves, or until a further step uses it up, which is assumed to take a second. Only the time that a site spends unreacted is counted, so a rate can exceed that step's. An H atom that splits off an arriving molecule on a metal is assumed not to return. The rate includes the wait for a molecule, so it can't exceed the collisions, and methods that all reach that limit may still differ on the barrier. Tunnelling, other conformers and a weakly bound molecule's free gliding are left out, so the spread isn't the whole error. These are single steps on an ideal face, and not rates of growth.", "celsius": [150, 250, 350], "pressures_Pa": {"precursor": 10, "co-reactant": 100}}, "surfaces": {"Mo(110)": {"is": "bare Mo(110)", "work_function_eV": {"r²SCAN+rVV10": 4.74}}, "hydroxylated cristobalite": {"is": "α-cristobalite SiO₂(101) with 4.9 single silanols per nm²", "slab's_band_edges_from_the_vacuum_eV": {"r²SCAN+rVV10": {"highest_filled": -8.31, "lowest_empty": -1.59}, "HSE06-D3(BJ)": {"highest_filled": -9.17, "lowest_empty": -1.4}}}}, "precursor_on_the_clean_surfaces": {"Mo(110)": {"cell": "1.12 nm², 64 atoms before the gas, 3×3 k-points and 540 eV", "doubts": ["Some of these results are doubtful; see the notes after them."], "whole_molecule": {"held_by": "9 bonds between its C and the face's Mo, 4 bonds between its Mo and the face's Mo and 5 bonds between its O and the face's Mo", "shortest_distances_Å": {"its C to the face's Mo": 2.02, "its Mo to the face's Mo": 2.69, "its O to the face's Mo": 2.12}, "its_most_stretched_bond": "Mo–C, by 22%", "bader_charge_of_the_bound_molecule_e": -3.18, "binding_energy_eV": {"r²SCAN+rVV10": -5.35, "rev-vdW-DF2": -4.77, "optB88-vdW": -4.51, "spread": "0.84 eV (16%)"}, "vibrations": "calculated", "desorption": {"log10_prefactor_per_second_at_250_C": 20.0, "log10_rate_constant_per_second": {"r²SCAN+rVV10": [-44.3, -32.0, -23.7], "rev-vdW-DF2": [-37.4, -26.4, -19.0], "optB88-vdW": [-34.3, -23.9, -16.9], "spread": [10.0, 8.1, 6.8]}}}, "fastest_reaction_by_r²SCAN+rVV10_at_250_C": {"equation": "Mo(CO)₆ → Mo(CO)₅* + CO*", "doubts": ["Some of these results are doubtful; see the notes after them."], "sort": "scission of its Mo–CO bond", "lengths_at_its_top_Å": {"Mo–C, parting": 2.7}, "bader_charge_of_the_gas's_atoms_at_its_end_e": -3.06, "barrier_eV": {"r²SCAN+rVV10": 0.04, "rev-vdW-DF2": 0.15, "optB88-vdW": 0.19, "spread": "0.15 eV"}, "top_eV": {"r²SCAN+rVV10": -5.31, "rev-vdW-DF2": -4.62, "optB88-vdW": -4.32, "spread": "0.99 eV (19%)"}, "reaction_energy_eV": {"r²SCAN+rVV10": -5.92, "rev-vdW-DF2": -5.3, "optB88-vdW": -5.03, "spread": "0.89 eV (15%)"}, "vibrations": "calculated", "log10_prefactor_per_second_at_250_C": 12.5, "notes_on_the_results": {"doubts": ["One of its bonds parts where no saddle was located, so its saddle is that of another stage.", "Its reaction energy is that of a lower form of the product, to which no way was calculated."]}}, "log10_rate_of_the_fastest_reaction_per_site_per_second": {"r²SCAN+rVV10": [4.2, 4.1, 4.1], "rev-vdW-DF2": [4.2, 4.1, 4.1], "optB88-vdW": [4.2, 4.1, 4.1], "spread": [0.0, 0.0, 0.0]}, "notes_on_the_results": {"doubts": ["The bound molecule has a bond far longer than in the gas (Mo–C, by 22%), so it's only loosely called whole."]}}, "hydroxylated cristobalite": {"cell": "1.63 nm², 112 atoms before the gas, 1×1 k-points and 540 eV", "whole_molecule": {"held_by": "no bond or hydrogen bond, going by distances", "shortest_distances_Å": {"its O to the face's H": 2.53}, "bader_charge_of_the_bound_molecule_e": -0.01, "binding_energy_eV": {"r²SCAN+rVV10": -0.55, "rev-vdW-DF2": -0.43, "optB88-vdW": -0.67, "HSE06-D3(BJ)": -0.61, "ωB97M-V": -0.57, "spread": "0.24 eV (44%)"}, "vibrations": "calculated", "desorption": {"log10_prefactor_per_second_at_250_C": 16.7, "log10_rate_constant_per_second": {"r²SCAN+rVV10": [11.4, 12.4, 13.1], "rev-vdW-DF2": [12.9, "at once", "at once"], "optB88-vdW": [10.0, 11.3, 12.2], "HSE06-D3(BJ)": [10.7, 11.9, 12.6], "ωB97M-V": [11.2, 12.3, 12.9], "spread": [2.9, null, null]}}}, "fastest_reaction_by_r²SCAN+rVV10_at_250_C": {"equation": "Mo(CO)₆ → Mo(CO)₅* + CO", "sort": "loss of its CO to the gas", "lengths_at_its_top_Å": {"Mo–C, parting": 2.83, "Mo–O, forming": 2.72}, "barrier_eV": {"r²SCAN+rVV10": 1.31, "rev-vdW-DF2": 1.33, "optB88-vdW": 1.29, "HSE06-D3(BJ)": 1.34, "ωB97M-V": 1.32, "spread": "0.05 eV (4%)"}, "top_eV": {"r²SCAN+rVV10": 0.76, "rev-vdW-DF2": 0.9, "optB88-vdW": 0.62, "HSE06-D3(BJ)": 0.73, "ωB97M-V": 0.75, "spread": "0.28 eV (37%)"}, "reaction_energy_with_the_by_product_in_the_gas_eV": {"r²SCAN+rVV10": 0.44, "rev-vdW-DF2": 0.55, "optB88-vdW": 0.31, "HSE06-D3(BJ)": 0.34, "ωB97M-V": 0.31, "spread": "0.24 eV (55%)"}, "desorption_barrier_of_the_by_product_eV": {"r²SCAN+rVV10": 0.19, "rev-vdW-DF2": 0.16, "optB88-vdW": 0.24, "HSE06-D3(BJ)": 0.2, "ωB97M-V": 0.2, "spread": "0.08 eV (42%)"}, "vibrations": "calculated", "log10_prefactor_per_second_at_250_C": 13.0}, "log10_rate_of_the_fastest_reaction_per_site_per_second": {"r²SCAN+rVV10": [-9.7, -7.8, -6.5], "rev-vdW-DF2": [-11.3, -9.1, -7.6], "optB88-vdW": [-8.0, -6.4, -5.3], "HSE06-D3(BJ)": [-9.3, -7.5, -6.2], "ωB97M-V": [-9.5, -7.7, -6.4], "spread": [3.3, 2.7, 2.3]}}}, "co_reactant_on_the_clean_surface": {"Mo(110)": {"cell": "1.12 nm², 64 atoms before the gas, 3×3 k-points and 510 eV", "whole_molecule": {"held_by": "2 bonds between its H and the face's Mo", "shortest_distances_Å": {"its H to the face's Mo": 1.88}, "its_most_stretched_bond": "H–H, by 17%", "bader_charge_of_the_bound_molecule_e": -0.17, "binding_energy_eV": {"r²SCAN+rVV10": -0.5, "rev-vdW-DF2": -0.4, "optB88-vdW": -0.35, "spread": "0.15 eV (30%)"}, "vibrations": "calculated", "desorption": {"log10_prefactor_per_second_at_250_C": 14.5, "log10_rate_constant_per_second": {"r²SCAN+rVV10": [9.2, 10.2, 10.9], "rev-vdW-DF2": [10.3, 11.1, 11.7], "optB88-vdW": [10.9, 11.6, 12.1], "spread": [1.7, 1.4, 1.2]}}}, "fastest_reaction_by_r²SCAN+rVV10_at_250_C": {"equation": "H₂ → H* + H*", "sort": "scission of its H–H bond", "lengths_at_its_top_Å": {"H–H, parting": 1.06}, "bader_charge_of_the_gas's_atoms_at_its_end_e": -0.98, "barrier_eV": {"r²SCAN+rVV10": 0.05, "rev-vdW-DF2": 0.07, "optB88-vdW": 0.08, "spread": "0.03 eV"}, "top_eV": {"r²SCAN+rVV10": -0.45, "rev-vdW-DF2": -0.34, "optB88-vdW": -0.27, "spread": "0.18 eV (40%)"}, "reaction_energy_eV": {"r²SCAN+rVV10": -1.62, "rev-vdW-DF2": -1.41, "optB88-vdW": -1.33, "spread": "0.29 eV (18%)"}, "vibrations": "calculated"}, "log10_rate_of_the_fastest_reaction_per_site_per_second": {"r²SCAN+rVV10": [6.3, 6.2, 6.2], "rev-vdW-DF2": [6.3, 6.2, 6.1], "optB88-vdW": [6.2, 6.2, 6.1], "spread": [0.1, 0.0, 0.1]}}}, "comparison": {"about": "These are calculated steps on ideal slabs, and no forecast of whether or where a film grows, even where the methods agree. A rule that we built on such steps called 22 of 50 published cases of selective deposition rightly (44%), where always saying “no selectivity” gets 25. What follows comes from the same states as the rates above. The precursor's uptake is how often an empty site gains it for at least a second. Where the bound molecule stays that long, every collision is assumed to count, less any that a calculated saddle before that state turns back. Otherwise it's the collisions times the chance of its likeliest reaction that leaves its central atom there. It has a range where a product can fall back or carry that atom off, or where the whole molecule, if it ignored its neighbours, would fill most sites but leaves within a second, as the further step that uses that state up takes a second or no time. Where r²SCAN+rVV10 has a by-product leave within that second, its calculated exit is the further step, and gives no range.", "log10_of_the_precursor's_uptake_on_Mo(110)_over_that_on_hydroxylated cristobalite": {"r²SCAN+rVV10": [13.9, 11.9, 10.6], "rev-vdW-DF2": [15.5, 13.3, 11.7], "optB88-vdW": [12.2, 10.6, 9.5], "spread": [3.3, 2.7, 2.2]}, "at_250_C": "By r²SCAN+rVV10, on Mo(110) the precursor binds by 5.4 eV and stays, and is assumed to be taken up at every collision, which is an upper limit, as any barrier on its way in is left out. On Mo(110) its bound state already has a bond far longer than in the gas, and so is partly reacted. On hydroxylated cristobalite the precursor is taken up by reacting (Mo(CO)₆ → Mo(CO)₅* + CO), at about 10^-8 s⁻¹. Its calculated uptake is at least tenfold faster on Mo(110) by all 3 methods."}, "run_times": {"about": "Measured hours of all the calculations that this pair draws on, most of which other records share. A card is a GPU.", "programs": ["dft", "dft", "PET-MAD-S 1.6.0", "simple-dftd3 1.7"], "r²SCAN+rVV10": {"core_hours": 252.76}, "rev-vdW-DF2": {"core_hours": 17.0}, "optB88-vdW": {"core_hours": 16.42}, "HSE06-D3(BJ)": {"core_hours": 10.77}, "ωB97M-V": {"core_hours": 62.19, "card_hours": 0.01}, "searches, and other runs": {"core_hours": 70.9, "card_hours": 0.05}}}